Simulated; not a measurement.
{"formula": "RbMnSnBr5", "space_group": "C2/c", "property": "magnetic ground state among collinear orders", "method": {"name": "r²SCAN+U+rVV10 (U = 1.7 eV on Mn)", "program": "dft", "known_error": "On oxides and halides with a U in our tests, it told rightly whether a magnet has a net moment or is an antiferromagnet in 158 of 184, missed measured ordered moments by 0.3 μB on average, and gave an order to 10 of 11 that really have none. Its competing phases and elements may have used any of our builds. Put on one zero, their energies agreed within 0.13 meV per atom in nine of ten, but about one magnetic run in fifty ended in another state."}, "notes": ["The moments are spins alone, and a site's is that within a sphere whose radius is about 0.4 of its atom's shortest bond.", "The values with spin–orbit coupling rest on a further run, with no atom moved and the spins started along c. All the others leave it out.", "In our tests on five chlorides and bromides, the gap in r²SCAN with a U was up to 1.5 eV too narrow."], "caution": "Some of these results are doubtful; see the notes after them.", "structure": {"cell": {"a": 9.472, "b": 12.869, "c": 10.282, "beta": 113.13}, "sites": [["Rb", "4e", 0, 0.3557, 0.25], ["Mn", "4e", 0, 0.6845, 0.25], ["Sn", "4a", 0, 0, 0], ["Br", "4e", 0, 0.0964, 0.25], ["Br", "8f", 0.1257, 0.2099, 0.6204], ["Br", "8f", 0.1773, 0.4286, 0.9494]], "relaxed_in": "r²SCAN+U+rVV10 (U = 1.7 eV on Mn)", "starting_structure": "a calculated one from the Alexandria database"}, "values": {"magnetic_order": "antiferromagnetic", "kind_of_order_is_decided_in_this_method": true, "net_moment_μB_per_formula_unit": 0.0, "site_moments_μB": {"Mn": [4.43, -4.43]}, "with_spin_orbit": {"sizes_of_spin_moments_μB": {"Mn": 4.42}}, "without_it_on_the_same_k_points": {"sizes_of_spin_moments_μB": {"Mn": 4.43}}, "list_of_orders": [{"order": "spins opposed in half of the Mn–Mn pairs at 5.71 Å and none at 7.00 Å", "energy_meV_per_magnetic_atom": -1.5}, {"order": "the ground state's order (spins opposed in all of the Mn–Mn pairs at 5.71 Å and all at 7.00 Å)", "energy_meV_per_magnetic_atom": -1.5}, {"order": "spins opposed in none of the Mn–Mn pairs at 5.71 Å and all at 7.00 Å", "energy_meV_per_magnetic_atom": -1.4}, {"order": "spins opposed in all of the Mn–Mn pairs at 5.71 Å and half at 7.00 Å", "energy_meV_per_magnetic_atom": -1.0}, {"order": "parallel spins", "energy_meV_per_magnetic_atom": 0}]}, "ground_state": {"method": "r²SCAN+U+rVV10", "program": "dft", "energy_above_hull_meV_per_atom": 77}, "notes_on_the_results": {"notes": ["By their coarse meshes of k-points, the list's energies can be several meV off.", "Spins are opposed in all of the Mn–Mn pairs at 5.71 Å and in all at 7.00 Å. The spins form alternating (001) layers, 4.7 Å apart.", "This is the lowest state found from nine collinear starts. The list's distances and energies, per Mn, are from rougher runs with fewer k-points, on the structure relaxed from parallel spins. With the full k-points, and relaxed only where that promised a gain, this state lies 1.5 meV per Mn below parallel spins. Relaxing this order promised next to no gain, so its structure is the one to which the parallel start relaxed. The list leaves out further states, from −1.0 up."]}}